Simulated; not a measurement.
{"formula": "LiYF4", "space_group": "I4_1/a", "property": "lattice thermal conductivity", "of": {"temperature_K": 600}, "method": {"name": "the phonons' Boltzmann equation with three-phonon, four-phonon and isotope scattering, and wave-like tunnelling between branches, on forces from r²SCAN", "program": "The DFT code, phono3py 4.13 and FourPhonon 1.3, with our own scripts for the force constants", "known_error": "In our test of r²SCAN near 300 K on 7 crystals with such strongly damped phonons, it was typically a factor of 1.4 from the measured value, and mostly too low."}, "notes": ["The conductivity is a mean over directions, for the perfect lattice as it is at 0 K, whether or not that survives to this temperature.", "The force constants were fitted to the forces in 118 randomly displaced supercells, with Born charges found by perturbation theory with r²SCAN.", "The strongest bonds set the cubic forces' share, which says little of a loosely held atom.", "The carriers' medians are weighted by the heat that each mode carries, and that of the free path needn't be the product of the other two. These medians follow whichever modes still carry the heat, so more scattering can raise them.", "Branches are counted from the lowest at each wavevector.", "The phonons' mesh has 810 wavevectors, and a listed mode's share of the heat is that of all its equivalent wavevectors together. The modes nearest Γ also stand for the longer waves that the mesh misses, so their shares, and those of the lowest frequencies, depend on the mesh.", "Tunnelling between branches is in the conductivity, and is left out of the shares of the heat and of the medians.", "Wavevectors q are in the reciprocal axes of the conventional cell.", "The remaining notes are on the crystal's structure and ground state.", "The gap of a halide in r²SCAN is typically 25 to 35% too narrow, by our tests."], "caution": "Some of these results are doubtful; see the notes after them.", "values": {"conductivity_W_per_m_K": 2.9, "conductivity_by_axis_W_per_m_K": {"a": 2.7, "b": 2.7, "c": 3.5}, "isotopically_pure_conductivity_W_per_m_K": 2.9, "conductivity_in_100_nm_grains_W_per_m_K": 2.5, "conductivity_by_axis_within_one_100_nm_grain_W_per_m_K": {"a": 2.3, "b": 2.3, "c": 3.0}, "frequency_below_which_heat_is_carried_in_100_nm_grains_cm-1": {"50%": 71, "90%": 267}, "percent_of_heat_by_the_lowest_three_branches_in_100_nm_grains": 69, "lattice_thermal_diffusivity_mm2_per_s": 0.89, "isochoric_heat_capacity_MJ_per_m3_K": 3.32, "heat_carriers": {"median_free_path_nm": 13, "median_speed_km_per_s": 2.8, "median_lifetime_ps": 3.9, "percent_of_heat_capacity_that_carries_half_the_heat": 0.75}, "frequency_below_which_heat_is_carried_cm-1": {"50%": 59, "90%": 200}, "percent_of_heat_by_frequency_cm-1": {"0 to 50": 40, "50 to 100": 32, "100 to 150": 11, "150 to 200": 7, "200 to 250": 2, "250 to 300": 2, "300 to 350": 2, "over 350": 5}, "percent_of_heat_by_branch": {"1": 29, "2": 22, "3": 24, "4": 3, "5": 4, "6": 2, "7 to 36": 16}, "modes_that_carry_the_most_heat": [{"branch": 1, "at": "q = (1/9, 0, 0)", "equivalent_wavevectors": 4, "frequency_cm-1": 17, "speed_km_per_s": 3.3, "lifetime_ps": 35, "percent_of_heat": 4.7}, {"branch": 3, "at": "q = (1/9, 0, 0)", "equivalent_wavevectors": 4, "frequency_cm-1": 40, "speed_km_per_s": 5.5, "lifetime_ps": 11, "percent_of_heat": 4.2}, {"branch": 3, "at": "q = (1/9, 0, 1/5)", "equivalent_wavevectors": 8, "frequency_cm-1": 56, "speed_km_per_s": 5.7, "lifetime_ps": 6.0, "percent_of_heat": 3.9}, {"branch": 2, "at": "q = (1/9, 0, 1/5)", "equivalent_wavevectors": 8, "frequency_cm-1": 31, "speed_km_per_s": 3.1, "lifetime_ps": 15, "percent_of_heat": 3.0}, {"branch": 2, "at": "q = (1/9, 0, 0)", "equivalent_wavevectors": 4, "frequency_cm-1": 23, "speed_km_per_s": 3.1, "lifetime_ps": 24, "percent_of_heat": 2.9}, {"branch": 3, "at": "q = (0, 0, 1/5)", "equivalent_wavevectors": 2, "frequency_cm-1": 40, "speed_km_per_s": 6.4, "lifetime_ps": 13, "percent_of_heat": 2.8}, {"branch": 1, "at": "q = (1/9, 0, 1/5)", "equivalent_wavevectors": 8, "frequency_cm-1": 25, "speed_km_per_s": 2.8, "lifetime_ps": 16, "percent_of_heat": 2.6}, {"branch": 1, "at": "q = (1/9, 1/9, 0)", "equivalent_wavevectors": 4, "frequency_cm-1": 29, "speed_km_per_s": 3.6, "lifetime_ps": 16, "percent_of_heat": 2.2}], "heat_capacity_weighted_anharmonic_linewidth_percent_of_frequency": 5.2, "cubic_forces_at_classical_thermal_displacements_percent_of_harmonic": 26, "four_phonon_percent_of_heat_carrying_phonons_scattering": 14, "tunnelling_percent_of_conductivity": 23}, "structure": {"origin_choice": 2, "cell": {"a": 5.158, "c": 10.73}, "sites": [["Li", "4a", 0, 0.25, 0.125], ["Y", "4b", 0, 0.25, 0.625], ["F", "16f", 0.1638, 0.0305, 0.794]], "relaxed_in": "r²SCAN", "starting_structure": "a measured one from the Crystallography Open Database"}, "ground_state": {"method": "r²SCAN", "program": "dft", "energy_above_hull_meV_per_atom": 0, "magnetic_order": "none"}, "notes_on_the_results": {"notes": ["The conductivity would be 13% higher without four-phonon scattering, and unchanged in the relaxation-time approximation.", "Our own correction for the longest sound waves, which phono3py's mesh samples poorly, gives 11% of the conductivity.", "The grains' walls are taken to scatter every phonon. The conductivity in grains includes 0.69 W/(m K) of tunnelling, which was calculated again with the walls' scattering added to the modes' widths. The values by axis within one grain include tunnelling.", "Tunnelling isn't calculated again for the mean values without four-phonon scattering and with one isotope of each element, but is held at 0.69 W/(m K).", "By the fitted force constants, the lowest optical mode at Γ is 141 cm⁻¹, moving the atoms mostly perpendicular to c, with 89% of its kinetic energy on F; and the lowest mode of the waves that double the cell, at q = (1/2, 0, 1/2), is 65 cm⁻¹, moving the atoms mostly perpendicular to c, with 49% of its kinetic energy on Y and 48% on F. A mode can be low because its atoms are heavy, so these shares needn't show which atom is held most loosely.", "At 600 K its phonons are strongly damped. Heat then also shifts their frequencies, which is left out, and can change the value by a third or more.", "A separate calculation of its harmonic spectrum, by frozen waves, found no imaginary mode at its own wavevectors.", "The remaining notes are on the crystal's structure and ground state.", "Learned potentials relaxed some other structures of this formula and put them higher, and DFT didn't calculate them, so one may still be lower."]}, "run_times": {"this_property": ["Drawing of randomly displaced supercells: 2 s on 4 vCPUs (AMD EPYC).", "r²SCAN single point, 24 runs (60 atoms): from 6 s to 11 s (both of those: 2×2×2 k-mesh) on 16 vCPUs (AMD EPYC), summing to 3.1 min.", "r²SCAN single point, 98 runs: from 8 s (36 atoms, 2×2×2 k-mesh) to 19 s (48 atoms, 2×2×2 k-mesh) on 4 vCPUs (AMD EPYC), summing to 24 min.", "r²SCAN DFPT permittivity and Born charges with their ground state (12 atoms, 75 k-points, further k-points of its own for the field's response): 5 s on 16 vCPUs (AMD EPYC).", "phono3py and FourPhonon, phonon Boltzmann transport with three-phonon scattering and randomly sampled four-phonon processes, after a fit of force constants to given forces (12 atoms, 810 three-phonon q-points): 3.9 min on 16 vCPUs (AMD EPYC).", "Together these used 3.5 vCPU-hours."]}}